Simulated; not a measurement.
{"formula": "La2Ni4GaP3", "space_group": "P-4m2", "property": "surface energy and work function", "of": {"face": "(1 1 2)", "termination": "NiP, with La2Ni2GaP at 0.61 Å beneath it as cut"}, "method": {"name": "r²SCAN on a slab", "program": "dft", "known_error": "In our r²SCAN tests, work functions were 0.2 eV too low on average and up to 0.7 (37 faces of 16 crystals), and five elements' mean surface energies within 21% of measurement; compounds' are untested."}, "notes": ["The slab has no spin, so any moment that Ni would take up at the face is left out.", "The surface stress is rough: in our test on one face of a metal, it went from 0.8 to 1.9 N/m with the mesh and the thickness.", "The slab is bare and stoichiometric. A learned potential (PET-OMat) chose its cut and starting positions, from which r²SCAN relaxed it. A reconstruction may have been missed, and no other thickness was tried."], "structure": {"cell": {"a": 4.057, "c": 9.522}, "sites": [["La", "2g", 0, 0.5, 0.2438], ["Ni", "1a", 0, 0, 0], ["Ni", "1b", 0.5, 0.5, 0], ["Ni", "2g", 0, 0.5, 0.6271], ["Ga", "1c", 0.5, 0.5, 0.5], ["P", "1d", 0, 0, 0.5], ["P", "2g", 0, 0.5, 0.8742]], "relaxed_in": "r²SCAN", "starting_structure": "a calculated one from the Alexandria database", "slab": {"atoms": 50, "thickness_A": 12.3, "surface_cell": {"a": 5.74, "b": 11.12, "gamma": 90.0}}}, "values": {"surface_energy_J_per_m2": 1.08, "work_function_eV": 3.55, "tensile_surface_stress_averaged_over_directions_N_per_m": 1.0, "outer_atoms_move_out_from_slab_middle_A": {"Ni": -0.38, "P": -0.19}}, "ground_state": {"method": "r²SCAN", "program": "dft", "energy_above_hull_meV_per_atom": 54, "magnetic_order": "none"}, "notes_on_the_results": {"notes": ["The cut breaks 12.5 La–Ni (3.08 to 3.12 Å), 9.4 La–P (3.08 to 3.17 Å), 9.4 Ni–P (2.36 Å), 3.1 La–Ga (3.17 Å), 3.1 Ni–Ga (2.36 Å) and 3.1 Ni–Ni (2.87 Å) bonds per nm², besides 3.1 Ga–P (2.87 Å) contacts, for the two new faces together."]}, "run_times": {"this_property": ["The learned potential PET-OMat, first guess at the structure, which DFT may not use (10 atoms): 7 s on 4 vCPUs (AMD EPYC).", "The learned potential PET-OMat, screening and relaxations of candidate slabs, 3 runs (at most 112 atoms): from 30 s (1 face) to 3.8 min (13 faces) on 16 vCPUs, summing to 5.4 min.", "r²SCAN relaxation in a fixed cell, 4 runs (cell with vacuum): from 36 s (40 atoms, 49 k-points, 5 steps) to 2.4 min (50 atoms, 28 k-points, 6 steps) on 16 vCPUs, summing to 4.9 min.", "r²SCAN single point, 8 runs: from 21 s (10 atoms, 1,372 k-points) to 3.0 min (50 atoms, 50 k-points, cell with vacuum) on 16 vCPUs (Intel Xeon), summing to 9.5 min.", "Together these used 5.3 vCPU-hours.", "These runs were for 4 cuts of its faces together."]}}